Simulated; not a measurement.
{"formula": "CuSe", "space_group": "P6_3/mmc", "property": "relaxed structure and ground state", "method": {"name": "PBE", "program": "VASP 6.6.1", "in_general": "The crystal is relaxed with density functional theory in VASP, a plane-wave PAW code, using PBE, a GGA functional, with spin. DFT starts from a learned potential's guess (PET-MAD or PET-OMat) where that lies near the starting structure, and from the starting structure too where the guess goes far. A few collinear magnetic orders are tried wherever a moment survives, and the relaxation keeps the starting symmetry unless such an order lowers it. All this is at 0 K, for perfectly ordered crystals, without zero-point energy, spin–orbit coupling, a Hubbard U or long-range dispersion forces. VASP gives the energies, forces and stresses, and our own optimiser moves the atoms and the cell, with the stress corrected for the finite cutoff."}, "values": {"volume_Å3_per_atom": 20.58, "density_g_per_cm3": 5.75, "formation_energy_eV_per_atom": -0.127, "band_gap_eV": 0.0, "magnetic_order": "none"}, "structure": {"cell": {"a": 4.03, "c": 17.558}, "sites": [["Cu", "2c", "1/3", "2/3", 0.25], ["Cu", "4f", "1/3", "2/3", 0.6076], ["Se", "2d", "1/3", "2/3", 0.75], ["Se", "4e", 0, 0, 0.0693]], "relaxed_in": "PBE", "starting_structure": "a calculated one from the Materials Project", "before_relaxation": {"space_group": "P6_3/mmc", "cell": {"a": 4.021, "c": 17.485}, "sites": [["Cu", "2c", "1/3", "2/3", 0.25], ["Cu", "4f", "1/3", "2/3", 0.6077], ["Se", "2d", "1/3", "2/3", 0.75], ["Se", "4e", 0, 0, 0.0695]]}}, "notes_on_the_results": {"notes": ["Relaxed CuSe: space group P6_3/mmc, 12 atoms in the primitive cell, 20.58 Å³ per atom, 5.75 g/cm³", "Neighbours: Cu1 has 3 Se at 2.33 Å [CuSe₃ trigonal plane]. Cu2 has 4 Se (3 at 2.42 and 1 at 2.50 Å) [CuSe₄ tetrahedron, angles 106 to 113°]. Se1 has 5 Cu (3 at 2.33 and 2 at 2.50 Å). Se2 has 3 Cu at 2.42 Å and 1 Se at 2.43 Å. The shortest Cu–Cu distance is 3.42 Å.", "Formation energy: −0.127 eV per atom, from fcc Cu (space group Fm-3m) and trigonal Se (space group P3_121).", "Magnetism: no moments. No lower state came from starting with parallel spins.", "Band gap (PBE): none, so it is a metal. The density of states at the Fermi level, averaged over about 0.1 eV, is 0.32 per eV per atom."]}, "run_times": {"this_calculation": ["VASP, PBE single point, 4 runs (12 atoms): from 27 s (128 k-points, light settings) to 2.2 min (128 k-points, spin-polarised, light settings) on 16 vCPUs, summing to 4.8 min.", "The learned potential PET-OMat, finite-difference Hessian to precondition DFT's relaxation (12 atoms): 9 s on 4 vCPUs (Intel Xeon).", "VASP, PBE relaxation (12 atoms, 128 k-points, 3 steps): 2.5 min on 16 vCPUs (AMD EPYC).", "VASP, PBE single point with band energies (12 atoms, 300 k-points, bands at 66 k-points): 73 s on 16 vCPUs (Intel Xeon).", "Together these used 2.3 vCPU-hours."]}}